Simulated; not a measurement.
{"formula": "CaTi5O11", "space_group": "Pnma", "property": "effective masses", "method": {"name": "r²SCAN without spin–orbit coupling or phonons, as the bare bands' conductivity masses, averaged over each edge's carriers at 300 K", "program": "The DFT code and BoltzTraP2 26.3.1"}, "notes": ["A carrier's mass is the harmonic mean over directions.", "The distance to the next band is the least at one k-point, among the states within 0.1 eV of the edge.", "Values are capped at 50 mₑ. A heavier mass is only rough, and the interpolation's noise can make it far too light.", "Coordinates of k are in the reciprocal axes of the conventional cell.", "The remaining notes are on the crystal's structure and ground state.", "In a wide-gap oxide of Ti, V, Nb, Ta, Mo or W, the gap in r²SCAN is typically 0 to 15% below the measured edge of absorption, by our tests."], "caution": "Some of these results are doubtful; see the notes after them.", "structure": {"cell": {"a": 12.047, "b": 17.791, "c": 3.767}, "sites": [["Ca", "4c", 0.1191, 0.25, 0.0066], ["Ti", "4c", 0.4067, 0.25, 0.9729], ["Ti", "8d", 0.0668, 0.0775, 0.5004], ["Ti", "8d", 0.2283, 0.5752, 0.5007], ["O", "4c", 0.4235, 0.25, 0.5015], ["O", "8d", 0.0456, 0.1779, 0.5013], ["O", "8d", 0.0793, 0.5452, 0.5003], ["O", "8d", 0.1063, 0.0765, 0.0007], ["O", "8d", 0.2097, 0.675, 0.4993], ["O", "8d", 0.2403, 0.0544, 0.5006]], "relaxed_in": "r²SCAN", "starting_structure": "a calculated one from the Materials Cloud three-dimensional crystals database, as copied in the data set Massive Atomic Diversity"}, "values": {"electron_mass_mₑ": 4.2, "electron_masses_by_direction_mₑ": {"along c": 2.0, "along b": 7.9, "along a": 11}, "electron_density_of_states_mass_mₑ": 5.8, "effective_density_of_conduction_states_at_300_K_per_cm3": 3.5e+20, "conduction_bottom_at": "near k = (0.22, 0, 0)", "distance_to_the_next_conduction_band_eV": 0.0, "hole_mass_mₑ": 6.5, "hole_masses_by_direction_mₑ": {"along c": 2.2, "along b": "over 50", "along a": "over 50"}, "hole_density_of_states_mass_mₑ": 11, "effective_density_of_valence_states_at_300_K_per_cm3": 8.9e+20, "valence_top_at": "zone-boundary point k = (0, 0, 0.5)", "distance_to_the_next_valence_band_eV": 0.0}, "ground_state": {"method": "r²SCAN", "program": "dft", "energy_above_hull_meV_per_atom": 1, "magnetic_order": "none"}, "notes_on_the_results": {"notes": ["Holes, whose edge lies at the zone-boundary point k = (0, 0, 0.5): 2.23 mₑ along c, 110 along b and 340 along a, with a harmonic mean of 6.53. Their density-of-states mass, with all bands and valleys, is 10.8 mₑ. Two bands meet at the edge."], "on_the_method": {"known_error": "We have no test on bands as narrow as its electrons' and holes', whose masses depend strongly on the functional, and whose real carriers often hop as small polarons."}}, "run_times": {"this_property": ["r²SCAN single point with band energies, 8 runs (68 atoms, 12 k-points): from 16 s (bands at 1 k-point) to 2.6 min (bands at 160 k-points) on 16 vCPUs (AMD EPYC), summing to 13 min.", "BoltzTraP2, band interpolation and Boltzmann transport (68 atoms, 24 bands, 203 irreducible k-points): 4 s on 4 vCPUs (AMD EPYC).", "Together these used 3.4 vCPU-hours."]}}